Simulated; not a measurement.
{"formula": "Cs2Ca2InCl7", "space_group": "I4/mmm", "property": "effective masses", "method": {"name": "r²SCAN+rVV10 without spin–orbit coupling or phonons, as the bare bands' conductivity masses, averaged over each edge's carriers at 300 K", "program": "The DFT code and BoltzTraP2 26.3.1", "known_error": "In our tests against HSE06 with spin–orbit coupling, r²SCAN's mean masses were 8% off for the electrons of 12 semiconductors and 13% off for the holes of nine, which were mostly too light."}, "notes": ["A carrier's mass is the harmonic mean over directions.", "The distance to the next band is the least at one k-point, among the states within 0.1 eV of the edge.", "Spin–orbit coupling on its heavy atoms can change the masses markedly.", "Values are capped at 50 mₑ. A heavier mass is only rough, and the interpolation's noise can make it far too light.", "Coordinates of k are in the reciprocal axes of the conventional cell.", "The remaining notes are on the crystal's structure and ground state.", "The gap of a halide in r²SCAN+rVV10 is typically 25 to 35% too narrow, by our tests."], "values": {"electron_mass_mₑ": 1.2, "electron_masses_by_direction_mₑ": {"in the ab plane": 0.94, "along c": 3.1}, "electron_density_of_states_mass_mₑ": 1.3, "effective_density_of_conduction_states_at_300_K_per_cm3": 3.6e+19, "conduction_bottom_at": "zone-boundary point k = (0, 0, 1)", "distance_to_the_next_conduction_band_eV": 0.47, "hole_mass_mₑ": 2.4, "hole_masses_by_direction_mₑ": {"in the ab plane": 1.6, "along c": "over 50"}, "hole_density_of_states_mass_mₑ": 4.3, "effective_density_of_valence_states_at_300_K_per_cm3": 2.3e+20, "valence_top_at": "zone-boundary point k = (0.5, 0, 0.5)", "distance_to_the_next_valence_band_eV": 0.2}, "structure": {"cell": {"a": 5.318, "c": 27.539}, "sites": [["Cs", "4e", 0, 0, 0.1815], ["Ca", "4e", 0, 0, 0.403], ["In", "2a", 0, 0, 0], ["Cl", "2b", 0, 0, 0.5], ["Cl", "4e", 0, 0, 0.3053], ["Cl", "8g", 0, 0.5, 0.0919]], "relaxed_in": "r²SCAN+rVV10", "starting_structure": "a calculated one from the Alexandria database"}, "ground_state": {"method": "r²SCAN+rVV10", "program": "dft", "energy_above_hull_meV_per_atom": 58, "magnetic_order": "none"}, "notes_on_the_results": {"notes": ["Holes, whose edge lies at the zone-boundary point k = (0.5, 0, 0.5): 1.59 mₑ in the ab plane and 1500 along c, with a harmonic mean of 2.39. Their density-of-states mass, with all bands and valleys, is 4.32 mₑ. At the edge's own wavevector, the next band lies 0.27 eV lower. Among the states within 0.1 eV of the edge, that vertical distance falls to about 0.20 eV."]}, "run_times": {"this_property": ["r²SCAN+rVV10 single point with band energies, 2 runs (12 atoms, 25 k-points): 6 s (bands at 1 k-point) and 9 s (bands at 21 k-points) on 4 vCPUs (Intel Xeon).", "r²SCAN+rVV10 single point with band energies, 4 runs (12 atoms, 25 k-points): from 10 s (bands at 258 k-points) to 17 s (bands at 320 k-points) on 16 vCPUs (Intel Xeon), summing to 54 s.", "BoltzTraP2, band interpolation and Boltzmann transport (12 atoms, 7 bands, 358 irreducible k-points): 4 s on 4 vCPUs (Intel Xeon).", "Together these used 16 vCPU-minutes."]}}